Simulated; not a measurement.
{"formula": "SrPb5Br12", "space_group": "C2/m", "property": "spin–orbit splittings at the band edges", "method": {"name": "r²SCAN with spin–orbit coupling", "program": "dft", "known_error": "In our tests on 11 semiconductors with no atom heavier than tellurium, r²SCAN's split-off energies were typically 5% under the measured ones (in Carrier and Wei, arXiv:cond-mat/0403409), while its gaps are usually too narrow, and its spin splittings have had only one test against measurement (Sakano et al., arXiv:1205.3005)."}, "notes": ["The bands, and so the gap, were made self-consistent with spin–orbit coupling, with no atom moved.", "The crystal has an inversion, which with time reversal keeps every level twofold, so no band's spins are split.", "Coordinates of k are in the reciprocal axes of the conventional cell.", "The remaining notes are on the crystal's structure and ground state.", "Without spin–orbit coupling, the gap in r²SCAN+rVV10 of a halide of Tl or Pb is typically about 10% too narrow.", "With spin–orbit coupling a gap in r²SCAN+rVV10 is usually too narrow, so it needn't be nearer the real one than the gap without."], "structure": {"cell": {"a": 7.703, "b": 13.342, "c": 12.635, "beta": 101.73}, "sites": [["Sr", "2a", 0, 0, 0], ["Pb", "2d", 0, 0.5, 0.5], ["Pb", "4g", 0, 0.3333, 0], ["Pb", "4h", 0, 0.1669, 0.5], ["Br", "4i", 0.1224, 0, 0.3672], ["Br", "4i", 0.2902, 0, 0.8686], ["Br", "8j", 0.2108, 0.1671, 0.1314], ["Br", "8j", 0.1225, 0.3333, 0.3675]], "relaxed_in": "r²SCAN+rVV10", "starting_structure": "a calculated one from the Alexandria database"}, "values": {"r²SCAN_gap_without_the_coupling_eV": 2.96, "r²SCAN_gap_with_the_coupling_eV": 2.4, "valence_top_at": "near k = (0.04, 0, −0.25)", "conduction_bottom_at": "zone-boundary point k = (0, 0, 0.5)", "valence_spin_splitting_meV": 0, "valence_spin_splitting_coefficient_α_eV_Å": 0, "conduction_spin_splitting_meV": 0, "conduction_spin_splitting_coefficient_α_eV_Å": 0}, "ground_state": {"method": "r²SCAN+rVV10", "program": "dft", "energy_above_hull_meV_per_atom": 42, "magnetic_order": "none"}, "notes_on_the_results": {"notes": ["Without the coupling, neither edge is a threefold level that lies clear of the other bands, so no split-off energy is given."]}, "run_times": {"this_property": ["r²SCAN single point (18 atoms, 18 k-points): 19 s on 4 vCPUs (Intel Xeon).", "r²SCAN single point (18 atoms, 63 k-points): 9 s on 16 vCPUs (Intel Xeon).", "r²SCAN single point with band energies, 2 runs (18 atoms, 18 k-points): 11 s (bands at 24 k-points) and 14 s (bands at 62 k-points) on 16 vCPUs (Intel Xeon).", "r²SCAN+SOC single point with band energies (18 atoms, 18 k-points, with a search for the band edges over many further k-points): 25 s on 16 vCPUs (Intel Xeon).", "Together these used 17 vCPU-minutes."]}}